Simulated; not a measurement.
{"material": "amorphous Al₅₂Ti₃₉Ba₉ oxide", "family": "amorphous high-κ oxides", "design": {"base": "Al", "second": "Ti", "second_percent": 39, "third": "Ba", "third_percent": 9, "fourth": null, "fourth_percent": 0, "nitrogen": 0}, "nominal_atomic_percent": {"Al": 19.62, "Ba": 3.4, "O": 62.26, "Ti": 14.72}, "method": "One cell of this glass, which learned potentials quenched from the melt and DFT then relaxed. One cell's values scatter about the glass's. Springs kept the hot anions from pairing. So fast a quench leaves more disorder than a real glass has, and the composition may really crystallise or unmix. VASP then calculated the cells in r²SCAN+rVV10 at one k-point, without spin. A cell counts as relaxed if no force is over 0.15 eV/Å. A learned potential proposes how the ions follow a strain or a field, and directions in which it slides are pinned. That can leave one cell's modulus a fifth too high. The moduli are Voigt's averages, an upper bound. Neighbours are counted within 1.32 times the cation's usual distance to its three nearest anions, and their means are over the cations. The mean bond length averages each kind of bond's median. The formation energy is from the elements' crystals and molecules, whose runs had their own cutoff and k-meshes, with no correction. The electrons' responses are plain r²SCAN's. The spectrum is of independent electrons on a finer mesh, with the empty bands raised by HSE06's shift. Tauc's line is fitted where α is 30,000 to 200,000 per cm, and no gap is given where it ends well below the cells' lowest transitions. The index is at 633 nm, from ε∞ in a finite field, with that spectrum's dispersion.", "check_against_measurements": {"summary": "Against measurements on dense films and bulk glasses of oxides and oxynitrides, this method's mean error, and its root-mean-square error in a change, were: density 1% low and 5% (45 cases); Young's modulus 18% low and 21% (29 cases); index 1% high and 3% (34 cases); dielectric constant κ 3% low and 37% (76 cases); Tauc gap 13% low and 23% (31 cases, and 1 with no value). Over amorphous materials of all sorts, they were 1% high and 2% for 50 bond lengths, and 1% high and 13% for 53 coordination numbers. No formation energy or thermal conductivity was compared.", "properties": {"density": {"bar": "met", "least_change_taken_as_resolved": "12%"}, "Young's modulus": {"bar": "missed, with an error in a change of 21% (23% among films), against a bar of 11% and 64% for predicting no change", "least_change_taken_as_resolved": "26%"}, "refractive index": {"bar": "missed, with an error in a change of 4.1% among films, against a bar of 3.5% and 19% for predicting no change", "least_change_taken_as_resolved": "7%"}, "dielectric constant κ": {"bar": "missed, with an error in a change of 37% (45% among films), against a bar of 15% and 90% for predicting no change", "least_change_taken_as_resolved": "57%"}, "Tauc gap": {"bar": "missed, with an error in a change of 23%, against a bar of 9% and 39% for predicting no change", "least_change_taken_as_resolved": "26%"}, "mean bond length": {"bar": "missed, with an error in a change of 2.7% among films, against a bar of 2% and 22% for predicting no change", "least_change_taken_as_resolved": "4%"}, "mean coordination number": {"bar": "missed, with an error in a change of 13% (15% among films), against a bar of 10% and 69% for predicting no change", "least_change_taken_as_resolved": "17%"}}}, "atoms_in_the_cell": {"Al": 20, "Ba": 3, "O": 63, "Ti": 15}, "density_g_per_cm3": 3.743, "youngs_modulus_gpa": 117.473, "mean_coordination": 5.105, "mean_bond_length_angstrom": 1.98, "formation_energy_ev_per_atom": -3.277, "static_dielectric_constant": 16.178, "refractive_index": 1.977, "tauc_gap_ev": 4.204, "bulk_modulus_gpa": 95.244, "shear_modulus_gpa": 45.376, "electronic_dielectric_constant": 3.758, "hse06_gap_between_levels_at_gamma_ev": 4.004, "failures": [], "structure_from_the_learned_potential": {"cubic_cell_side_angstrom": 10.575, "positions_angstrom": {"Al": [[3.225, 5.279, 6.216], [0.602, 9.692, 5.06], [5.839, 1.634, 2.105], [3.351, 10.362, 0.913], [4.177, 2.586, 7.306], [5.107, 4.916, 8.805], [2.363, 5.408, 10.061], [6.318, 2.239, 9.636], [0.57, 9.647, 2.032], [4.577, 0.174, 8.731], [5.384, 9.645, 6.275], [9.238, 0.737, 0.812], [6.785, 1.769, 5.408], [3.76, 2.908, 10.574], [6.051, 7.64, 3.82], [3.287, 8.056, 4.982], [2.769, 4.775, 3.169], [7.508, 9.848, 9.247], [2.995, 0.579, 5.894], [4.284, 2.821, 4.407]], "Ba": [[7.481, 6.529, 6.49], [8.166, 6.492, 10.536], [0.583, 9.236, 8.997]], "O": [[2.49, 2.268, 6.834], [9.815, 5.105, 1.58], [9.655, 0.767, 7.309], [2.368, 9.098, 1.777], [10.526, 8.028, 1.437], [1.973, 3.303, 2.709], [4.232, 7.883, 3.445], [4.319, 0.679, 7.07], [6.303, 5.878, 4.191], [0.617, 0.236, 0.712], [3.508, 9.844, 9.792], [6.382, 3.725, 8.598], [5.446, 2.451, 0.578], [9.385, 10.27, 2.31], [5.193, 3.22, 2.956], [6.937, 9.157, 2.998], [6.255, 0.505, 9.222], [6.721, 8.707, 10.372], [4.138, 5.522, 2.309], [0.964, 0.031, 3.572], [7.669, 1.376, 1.741], [6.73, 0.269, 6.372], [1.705, 6.135, 3.544], [4.408, 7.865, 0.639], [4.052, 4.399, 7.485], [5.085, 9.064, 7.954], [2.877, 1.499, 0.796], [1.97, 6.237, 1.059], [8.944, 10.204, 10.104], [8.478, 1.125, 4.793], [8.112, 2.272, 9.469], [5.024, 10.496, 1.578], [3.048, 1.555, 4.385], [10.345, 3.345, 7.785], [7.889, 2.993, 6.3], [6.196, 1.094, 3.799], [1.99, 3.598, 10.331], [9.918, 2.425, 0.662], [3.842, 6.849, 6.041], [6.243, 8.389, 5.388], [7.243, 4.465, 1.3], [1.495, 8.174, 5.045], [0.785, 5.75, 9.219], [4.096, 4.673, 10.21], [8.138, 9.033, 7.815], [9.741, 4.861, 5.428], [5.817, 6.511, 8.849], [1.474, 5.333, 6.401], [7.927, 3.743, 3.58], [0.434, 2.398, 5.323], [10.051, 2.678, 3.147], [5.272, 2.644, 5.833], [1.379, 0.003, 6.373], [10.189, 6.981, 6.85], [4.315, 2.095, 9.03], [8.743, 5.151, 8.357], [9.481, 9.315, 5.226], [1.134, 1.291, 8.976], [9.871, 6.858, 3.793], [3.817, 9.654, 5.379], [6.37, 7.02, 2.017], [3.445, 4.333, 4.733], [3.093, 6.873, 9.081]], "Ti": [[9.238, 3.261, 4.85], [5.974, 8.782, 1.404], [1.197, 1.998, 3.713], [7.93, 0.165, 3.304], [0.367, 6.527, 5.223], [8.547, 10.25, 6.463], [0.738, 1.817, 7.22], [3.27, 7.307, 1.902], [8.825, 3.565, 1.919], [0.043, 5.297, 7.715], [0.25, 6.465, 2.261], [4.545, 7.829, 9.234], [8.395, 3.344, 8.1], [1.105, 1.995, 0.048], [6.007, 4.987, 2.65]]}}, "structure_relaxed_by_dft": {"cubic_cell_side_angstrom": 10.591, "positions_angstrom": {"Al": [[3.222, 5.286, 6.222], [0.618, 9.693, 5.085], [5.848, 1.649, 2.102], [3.363, 10.387, 0.912], [4.183, 2.587, 7.319], [5.107, 4.928, 8.809], [2.368, 5.419, 10.082], [6.324, 2.254, 9.642], [0.578, 9.663, 2.044], [4.593, 0.178, 8.746], [5.391, 9.666, 6.284], [9.272, 0.745, 0.824], [6.795, 1.771, 5.414], [3.772, 2.915, 10.59], [6.058, 7.659, 3.817], [3.295, 8.076, 4.989], [2.77, 4.779, 3.173], [7.53, 9.874, 9.275], [2.997, 0.582, 5.918], [4.281, 2.826, 4.413]], "Ba": [[7.469, 6.534, 6.509], [8.175, 6.487, 10.543], [0.59, 9.25, 9.015]], "O": [[2.489, 2.262, 6.856], [9.831, 5.107, 1.577], [9.665, 0.765, 7.321], [2.381, 9.125, 1.773], [10.555, 8.05, 1.442], [1.983, 3.298, 2.716], [4.239, 7.905, 3.449], [4.328, 0.679, 7.087], [6.316, 5.894, 4.193], [0.623, 0.259, 0.737], [3.52, 9.861, 9.809], [6.385, 3.736, 8.594], [5.463, 2.465, 0.577], [9.403, 10.291, 2.317], [5.183, 3.225, 2.957], [6.943, 9.182, 2.996], [6.273, 0.511, 9.244], [6.743, 8.727, 10.394], [4.138, 5.545, 2.328], [0.968, 0.013, 3.593], [7.685, 1.376, 1.741], [6.737, 0.272, 6.379], [1.672, 6.108, 3.549], [4.425, 7.876, 0.636], [4.047, 4.405, 7.493], [5.095, 9.082, 7.965], [2.891, 1.506, 0.792], [1.989, 6.252, 1.067], [8.969, 10.246, 10.117], [8.496, 1.107, 4.8], [8.121, 2.305, 9.483], [5.04, 10.516, 1.575], [3.045, 1.558, 4.407], [10.362, 3.35, 7.781], [7.9, 2.991, 6.295], [6.218, 1.109, 3.796], [1.997, 3.607, 10.352], [9.932, 2.439, 0.662], [3.84, 6.858, 6.042], [6.254, 8.412, 5.387], [7.256, 4.482, 1.311], [1.504, 8.172, 5.031], [0.785, 5.758, 9.24], [4.104, 4.681, 10.22], [8.142, 9.047, 7.841], [9.771, 4.856, 5.404], [5.814, 6.528, 8.869], [1.473, 5.346, 6.42], [7.934, 3.713, 3.579], [0.428, 2.366, 5.33], [10.074, 2.68, 3.152], [5.275, 2.644, 5.839], [1.389, 10.575, 6.406], [10.195, 6.979, 6.855], [4.33, 2.1, 9.045], [8.759, 5.156, 8.354], [9.52, 9.314, 5.275], [1.132, 1.289, 8.998], [9.876, 6.879, 3.787], [3.823, 9.674, 5.39], [6.377, 7.035, 2.019], [3.44, 4.337, 4.742], [3.098, 6.885, 9.102]], "Ti": [[9.264, 3.245, 4.851], [5.982, 8.801, 1.405], [1.199, 1.988, 3.712], [7.938, 0.174, 3.304], [0.35, 6.523, 5.221], [8.556, 10.251, 6.478], [0.729, 1.809, 7.241], [3.278, 7.326, 1.898], [8.838, 3.571, 1.919], [0.051, 5.307, 7.726], [0.242, 6.475, 2.263], [4.547, 7.849, 9.25], [8.406, 3.353, 8.098], [1.111, 2.007, 0.056], [6.014, 4.999, 2.658]]}}, "run_times": ["melt and quench on the learned potential PET-MAD-S 1.6 (with VASP's single points, to correct its pressure), 6 runs (101 to 103 atoms): 3,807 to 7,439 s each on 4 vCPUs (AMD EPYC, Intel Xeon).", "r²SCAN+rVV10 relaxation in VASP, 6 runs (101 to 103 atoms): 362 to 1,923 s each on 16 vCPUs (AMD EPYC, Intel Xeon).", "r²SCAN response to a field in VASP, 4 runs (101 to 103 atoms): 904 to 2,877 s each on 16 vCPUs (AMD EPYC, Intel Xeon).", "r²SCAN+rVV10 force constants in VASP, 4 runs (101 to 103 atoms): 826 to 1,827 s each on 16 vCPUs (AMD EPYC).", "r²SCAN+rVV10 elastic constants in VASP, 6 runs (101 to 103 atoms): 1,004 to 1,620 s each on 16 vCPUs (AMD EPYC, Intel Xeon).", "HSE06 levels in VASP, 4 runs (101 to 103 atoms): 239 to 365 s each on 16 vCPUs (AMD EPYC).", "r²SCAN optical spectrum in VASP, 4 runs (101 to 103 atoms): 609 to 1,154 s each on 16 vCPUs (AMD EPYC, Intel Xeon)."]}